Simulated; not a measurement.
{"formula": "Zn4P6N12S", "space_group": "I-43m", "property": "Seebeck coefficient against doping and temperature", "of": {"carriers": "electrons"}, "method": {"name": "Boltzmann equation at a constant relaxation time, on HSE06's bands with spin–orbit coupling, as our own script fitted them to its levels and r²SCAN's", "program": "The DFT code and BoltzTraP2 26.3.1"}, "notes": ["BoltzTraP2 interpolated the bands from 63 k-points that symmetry leaves distinct, and misses further points near the edges by about 2 meV.", "Each mass is that of one parabolic band with as many electrons and the same conductivity or Seebeck coefficient.", "While one sign of carrier conducts, the coefficient depends on how the relaxation time changes with energy, and not on its length. The second set of values has scattering in proportion to the density of states, which in doped crystals missed measurements by more, nearly always falling short, and sometimes had the wrong sign.", "Doping only moves the Fermi level in the static crystal's bands, which is crude at 10²¹ per cm³. Phonon drag and polarons are left out, and whether the crystal can be so doped or so heated isn't calculated.", "The remaining notes are on the crystal's structure and ground state.", "The gap in r²SCAN is typically 20 to 30% too narrow, by our tests."], "caution": "Some of these results are doubtful; see the notes after them.", "structure": {"cell": {"a": 8.176}, "sites": [["Zn", "8c", 0.1658, 0.1658, 0.1658], ["P", "12d", 0.25, 0.5, 0], ["N", "24g", 0.1401, 0.1401, 0.41], ["S", "2a", 0, 0, 0]], "relaxed_in": "r²SCAN", "starting_structure": "a calculated one from the Materials Project"}, "values": {"net_doping_per_cm3": [1e+18, 1e+19, 1e+20, 1e+21], "seebeck_coefficient_microvolt_per_K": {"300 K": [-494, -297, -122, -56], "600 K": [-596, -399, -214, -103], "900 K": [-673, -476, -286, -139]}, "seebeck_coefficient_with_scattering_by_density_of_states_microvolt_per_K": {"300 K": [-447, -253, -85, -6], "600 K": [-529, -331, -143, -14], "900 K": [-582, -384, -192, -40]}, "conductivity_over_relaxation_time_1e18_per_ohm_m_s": {"300 K": [0.028, 0.28, 2.8, 24], "600 K": [0.027, 0.27, 2.6, 23], "900 K": [0.025, 0.25, 2.4, 21]}, "fermi_level_above_the_conduction_band_bottom_eV": {"300 K": [-0.08, -0.02, 0.07, 0.29], "600 K": [-0.22, -0.1, 0.04, 0.26], "900 K": [-0.4, -0.21, -0.02, 0.23]}, "conductivity_mass_in_electron_masses": {"300 K": [1.0, 1.0, 1.0, 1.2], "600 K": [1.0, 1.1, 1.1, 1.2], "900 K": [1.1, 1.1, 1.2, 1.4]}, "seebeck_mass_in_electron_masses": {"300 K": [1.0, 1.0, 0.99, 1.9], "600 K": [1.1, 1.1, 1.2, 1.9], "900 K": [1.3, 1.4, 1.4, 1.8]}, "highest_power_factor_over_relaxation_time_1e10_W_per_m_K2_s": {"300 K": 7.6, "600 K": 24, "900 K": 40}, "doping_at_that_power_factor_per_cm3": {"300 K": 1e+21, "600 K": 1e+21, "900 K": 1e+21}, "seebeck_coefficient_at_that_power_factor_microvolt_per_K": {"300 K": -56, "600 K": -103, "900 K": -139}, "with_a_coefficient_of_at_least_100_microvolt_per_K": {"highest_power_factor_over_relaxation_time_1e10_W_per_m_K2_s": {"300 K": 4.1}, "doping_at_that_power_factor_per_cm3": {"300 K": 8e+19}, "seebeck_coefficient_at_that_power_factor_microvolt_per_K": {"300 K": -137}}, "gap_of_these_bands_eV": 5.83}, "ground_state": {"method": "r²SCAN", "program": "dft", "energy_above_hull_meV_per_atom": 0, "magnetic_order": "none"}, "notes_on_the_results": {"notes": ["The bands are r²SCAN's, corrected by a fit to HSE06's own levels at 34 k-points. Near the edges the fit misses a point that is left out of it by about 1 meV, on average.", "The bands have a gap of 5.83 eV, against a gap of 4.79 eV in r²SCAN with spin–orbit coupling.", "Within 0.3 eV of their bottom, the conduction bands have minima at Γ (one valley) and at Γ (one valley, shared by 3 bands, 0.20 eV higher).", "The highest power factor is sought among the dopings of 10¹⁷ to 10²¹ per cm³ that give the coefficient the carriers' own sign, and leave the Fermi level within 0.5 eV of the gap. At 300, 600 and 900 K it is still rising at one of those limits. At 300 K its coefficient is under 100 μV/K in size, so the carriers' own conduction of heat would leave a poor thermoelectric."], "on_the_method": {"known_error": "In our only tests with gaps over 1 eV in r²SCAN, on three oxides and TiCoSb, whose gaps reach 2.2 eV, it fell short of all 14 measured coefficients, typically by a third."}}, "run_times": {"this_property": ["r²SCAN+SOC single point with band energies, 3 runs (23 atoms, 32 k-points): from 13 s (bands at 4 k-points) to 81 s (bands at 87 k-points) on 16 vCPUs (AMD EPYC), summing to 1.9 min.", "Gaussian-process model of a hybrid's correction to the bands, 3 runs: 1 to 2 s each on 4 vCPUs (AMD EPYC), summing to 4 s.", "HSE06+SOC single point with band energies, 4 runs (23 atoms, 3×3×3 k-mesh, light settings): from 2.2 min (bands at 6 k-points) to 2.8 min (bands at 9 k-points) on 32 vCPUs (AMD EPYC), summing to 9.9 min.", "BoltzTraP2, band interpolation and Boltzmann transport (23 atoms, 30 bands, 63 irreducible k-points): 12 s on 4 vCPUs (AMD EPYC).", "BoltzTraP2, band interpolation and search for valleys (23 atoms, 30 bands, 63 irreducible k-points): 4 s on 4 vCPUs (AMD EPYC).", "Together these used 5.8 vCPU-hours."]}}